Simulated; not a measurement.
{"formula": "SnSb4Se7", "space_group": "P-3m1", "property": "relaxed structure and formation energy", "method": {"name": "r²SCAN+rVV10", "program": "dft", "known_error": "On layered crystals in our tests, it missed measured formation enthalpies by 0.08 eV per atom and volumes by 1.9% on average. Its competing phases and elements may have used any of our builds. Put on one zero, their energies agreed within 0.13 meV per atom in nine of ten, but about one magnetic run in fifty ended in another state."}, "notes": ["A learned potential took the relaxation's first steps, and DFT finished it. No distortion of lower symmetry was looked for, except any that an order of spins or orbitals brings, so the crystal may be unstable against one.", "The values with spin–orbit coupling rest on a further run, with no atom moved. All the others leave it out.", "The hull is built from a list of measured and predicted phases of these elements, in the same method. Most of those were relaxed by a learned potential and then loosely by DFT, which in a few left the potential's cell as it was.", "A label such as Sb1 counts that element's sites, in the structure's order.", "The formation energy is relative to grey Sn, rhombohedral Sb and trigonal Se.", "Its two gaps alone don't show whether spin–orbit coupling has inverted the bands."], "caution": "Some of these results are doubtful; see the notes after them.", "structure": {"cell": {"a": 4.059, "c": 22.803}, "sites": [["Sn", "1a", 0, 0, 0], ["Sb", "2d", "1/3", "2/3", 0.1619], ["Sb", "2d", "1/3", "2/3", 0.4182], ["Se", "1b", 0, 0, 0.5], ["Se", "2c", 0, 0, 0.2283], ["Se", "2d", "1/3", "2/3", 0.649], ["Se", "2d", "1/3", "2/3", 0.9211]], "relaxed_in": "r²SCAN+rVV10", "before_relaxation": {"source": "a calculated one from the Alexandria database", "space_group": "P-3m1", "cell": {"a": 4.102, "c": 23.714}, "sites": [["Sn", "1a", 0, 0, 0], ["Sb", "2d", "1/3", "2/3", 0.1571], ["Sb", "2d", "1/3", "2/3", 0.4209], ["Se", "1b", 0, 0, 0.5], ["Se", "2c", 0, 0, 0.2215], ["Se", "2d", "1/3", "2/3", 0.6442], ["Se", "2d", "1/3", "2/3", 0.9228]]}}, "values": {"formation_energy_eV_per_atom": -0.298, "energy_above_hull_meV_per_atom": 22, "cohesive_energy_eV_per_atom": 3.09, "band_gap_eV": 0.18, "gap_is_direct": true, "least_direct_gap_eV": 0.18, "density_g_per_cm3": 5.91, "volume_Å3_per_atom": 27.11, "magnetic_order": "none", "formation_energy_with_spin_orbit_eV_per_atom": -0.289, "band_gap_with_spin_orbit_eV": 0.09, "least_direct_gap_with_spin_orbit_eV": 0.09, "dimensions_of_bonding": 2, "is_polar": false, "nearest_neighbours_Å": {"Sb–Se": 2.79, "Sn–Se": 2.95}, "neighbours": {"Sn": "6 Se at 2.95 Å [SnSe₆ octahedron, angles 87 to 93°]", "Sb1 and Sb2": "6 Se at 2.79 to 3.01 Å [SbSe₆ octahedron, angles 85 to 93°]", "Se1": "6 Sb at 3.00 Å", "Se2 and Se3": "3 Sb at 2.79 to 2.80 Å", "Se4": "3 Sn at 2.95 Å and 3 Sb at 3.01 Å"}, "lowest_mixture_of_other_formulas": [{"formula": "Sb2Se3", "space_group": "Pnma", "share_of_atoms": 0.833, "formation_energy_eV_per_atom": -0.289, "structure_is_from": "the Materials Project"}, {"formula": "SnSe", "space_group": "Pnma", "share_of_atoms": 0.167, "formation_energy_eV_per_atom": -0.478, "structure_is_from": "the Materials Project"}], "energy_above_that_mixture_meV_per_atom": 22}, "notes_on_the_results": {"notes": ["With a gap as narrow as this crystal's, r²SCAN+rVV10 can put the wrong valley lowest, as it does in Ge.", "Through its 6 Se, Sn shares edges with 6 Sn and 6 Sb, and corners with 6 Sb. Through its 6 Se, Sb1 shares edges with 3 Sn and 6 Sb, and corners with 3 Sn. Through its 6 Se, Sb2 shares edges with 9 Sb, and corners with 3 Sb (Sb–Se–Sb 180°).", "The strongest bonds, judged by their lengths, form layers, and the shortest contact between those is Se–Se at 3.65 Å.", "Another structure of this formula, one built by analogy with a form of SnSb₄S₇, in space group P2_1/m, lies 14 meV per atom below the crystal. That structure has a formation energy of −0.312 eV per atom and 27.9 Å³ per atom, and is listed with 24 atoms in its primitive cell. On its own mesh of k-points, that structure's gap is 0.5 eV in r²SCAN+rVV10 (a full calculation, which looks between those k-points, may find it up to 1 eV narrower, or closed).", "No moments survive from a start with parallel spins.", "The band gap is direct, at A.", "In r²SCAN+rVV10, a gap as narrow as this crystal's is often half the real one, or less."]}, "run_times": {"relaxation_and_ground_state": ["The learned potential PET-MAD, first guess at the structure, which DFT may not use (12 atoms): 12 s on 4 vCPUs (AMD EPYC).", "r²SCAN+rVV10 single point, 4 runs (12 atoms, 36 k-points): from 9 s (light settings) to 20 s (spin-polarised) on 4 vCPUs (AMD EPYC), summing to 50 s.", "r²SCAN+rVV10 relaxation, 2 runs (12 atoms): 13 s (144 k-points, 4 steps) and 14 s (98 k-points, 7 steps) on 16 vCPUs (AMD EPYC).", "r²SCAN+rVV10 single point with band energies, 2 runs (12 atoms, 144 k-points): 9 s (bands at 32 k-points) and 12 s (bands at 72 k-points) on 16 vCPUs (AMD EPYC).", "r²SCAN+rVV10 single point with band energies (12 atoms, 144 k-points, bands at 3 k-points): 15 s on 4 vCPUs (AMD EPYC).", "r²SCAN+rVV10+SOC single point with band energies, 2 runs (12 atoms, 36 k-points): 12 s (bands at 8 k-points) and 25 s (with a search for the band edges over many further k-points) on 16 vCPUs (AMD EPYC).", "Together these used 28 vCPU-minutes."]}}